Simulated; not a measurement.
{"formula": "Cs", "space_group": "Fm-3m", "property": "relaxed structure and ground state", "method": {"name": "revPBE+D3", "program": "dft", "in_general": "The crystal is relaxed with density functional theory in a plane-wave PAW code, using revPBE+D3, with spin. That is revPBE, a GGA functional, with the D3(BJ) correction for dispersion forces. DFT starts from a learned potential's guess (PET-MAD or PET-OMat) where that lies near the starting structure, and from the starting structure too where the guess goes far. A few collinear magnetic orders are tried wherever a moment survives, and the relaxation keeps the starting symmetry unless such an order lowers it. All this is at 0 K, for perfectly ordered crystals, without zero-point energy, spin–orbit coupling or a Hubbard U."}, "values": {"volume_Å3_per_atom": 118.65, "density_g_per_cm3": 1.86, "formation_energy_eV_per_atom": 0.001, "band_gap_eV": 0.0, "magnetic_order": "none"}, "structure": {"cell": {"a": 7.8}, "sites": [["Cs", "4a", 0, 0, 0]], "relaxed_in": "revPBE+D3", "starting_structure": "a calculated one from the Materials Project", "before_relaxation": {"space_group": "Fm-3m", "cell": {"a": 7.897}, "sites": [["Cs", "4a", 0, 0, 0]]}}, "notes_on_the_results": {"notes": ["Relaxed Cs: space group Fm-3m, 1 atom in the primitive cell, 118.65 Å³ per atom, 1.86 g/cm³", "Neighbours: Cs has 12 Cs at 5.52 Å [cuboctahedron].", "Formation energy: 0.001 eV per atom, from bcc Cs (space group Im-3m).", "Magnetism: no moments survive from a start with parallel spins.", "Band gap (revPBE+D3): none, so it is a metal. The density of states at the Fermi level, averaged over about 0.1 eV, is 1.31 per eV per atom."]}, "run_times": {"this_calculation": ["revPBE+D3 single point (1 atom, 5×5×5 k-mesh, spin-polarised): 2 s on 4 vCPUs (AMD EPYC).", "revPBE+D3 relaxation, 2 runs (1 atom, 4 steps): 4 s (9×9×9 k-mesh) and 5 s (12×12×12 k-mesh) on 4 vCPUs (AMD EPYC).", "revPBE+D3 single point with band energies (1 atom, 7×7×7 k-mesh, bands at 72 k-points): 2 s on 4 vCPUs (AMD EPYC).", "s-dftd3, D3 dispersion energies at several volumes (1 atom): 1 s on 4 vCPUs (AMD EPYC).", "Together these used 56 vCPU-seconds."]}}